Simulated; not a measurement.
{"formula": "Ga2S3", "space_group": "Imm2", "property": "elastic stiffness", "method": {"name": "r²SCAN, from the stresses under strains of about 1% with the atoms relaxed, at 0 K", "program": "dft", "known_error": "In our tests of r²SCAN on semiconductors and insulators without moments, the bulk modulus was typically 6% from the measured one (167 crystals), and the shear modulus 4%, mostly too high (57)."}, "notes": ["The constants are the independent ones, in Voigt's notation, with x along a and y in the plane of a and b.", "The first three moduli are a polycrystal's, as Hill's means of Reuss's and Voigt's bounds, and they give the sound speeds and the Debye temperature. The hydrostatic bulk modulus is a single crystal's, in the limit of zero pressure. The minimum conductivity is Cahill's estimate of what vibrations alone would carry in the same solid fully disordered, at high temperature, and isn't the crystal's.", "An elastically stable crystal can still have unstable vibrations.", "The remaining notes are on the crystal's structure and ground state.", "The gap in r²SCAN is typically 20 to 30% too narrow, by our tests."], "structure": {"cell": {"a": 3.677, "b": 11.139, "c": 5.365}, "sites": [["Ga", "4d", 0, 0.1592, 0], ["S", "2a", 0, 0, 0.2434], ["S", "4d", 0, 0.3337, 0.236]], "relaxed_in": "r²SCAN", "starting_structure": "a calculated one from the Alexandria database"}, "values": {"bulk_modulus_GPa": 36.6, "shear_modulus_GPa": 24.6, "young_modulus_GPa": 60.4, "poisson_ratio": 0.23, "elastically_stable": true, "elastic_constants_GPa": {"C11": 117, "C12": 3.5, "C13": 20.7, "C22": 79.9, "C23": 22.5, "C33": 49.6, "C44": 30.1, "C55": 30.0, "C66": 11.6}, "density_g_per_cm3": 3.56, "hydrostatic_bulk_modulus_GPa": 35.5, "bulk_modulus_bounds_GPa": [35.5, 37.7], "shear_modulus_bounds_GPa": [21.6, 27.6], "universal_anisotropy_index": 1.4, "bulk_over_shear_modulus": 1.49, "young_moduli_along_x_y_z_GPa": [107, 69.4, 39.9], "linear_compressibilities_along_x_y_z_per_TPa": [5.86, 8.33, 13.9], "longitudinal_sound_speed_km_per_s": 4.42, "transverse_sound_speed_km_per_s": 2.63, "mean_sound_speed_km_per_s": 2.91, "debye_temperature_K": 309, "minimum_lattice_thermal_conductivity_W_per_m_K": 0.69}, "measured": ["Measured on Ga2S3 (Cc): bulk modulus 47 GPa (powder, high-pressure X-ray diffraction).", "Measured on Ga2S3 (Cc): bulk modulus 49 GPa (powder, high-pressure X-ray diffraction data of Lai et al.).", "Measured on Ga2S3 (Cc): density 3.65 g/cm³ (298 K).", "Measured on Ga2S3 (Cc): density 3.6 g/cm³.", "Measured on Ga2S3 (hexagonal): density 3.7 g/cm³."], "ground_state": {"method": "r²SCAN", "program": "dft", "energy_above_hull_meV_per_atom": 0, "magnetic_order": "none"}, "run_times": {"this_property": ["r²SCAN relaxation in a fixed cell for the elastic constants, 7 runs (5 atoms, 160 k-points): from 9 s (3 steps) to 24 s (4 steps) on 4 vCPUs (AMD EPYC), summing to 2.0 min."]}}